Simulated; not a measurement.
{"formula": "C7H6N4NiS2", "space_group": "P2_1/c", "property": "one free layer's structure and bands, and the energy to peel it off the crystal", "method": {"name": "r²SCAN+rVV10, with HSE06 for the gap that is marked so", "program": "dft", "known_error": "Layers with moments or a Hubbard U are all but untested against measurement, and in our tests of r²SCAN+rVV10 on others its exfoliation energies lay within the wide scatter of measurements for three crystals and 35% under the one measurement for a fourth, the gaps of 11 monolayers were on average a fifth narrower than tunnelling spectra give on a substrate (which itself narrows them), and the ionisation energies of three dichalcogenides were within 0.15 eV of the usual values on a substrate, so that with the narrow gaps their affinities came out 0.4 to 0.6 eV too large, while wide-gap BN's ionisation energy was 1.5 eV too small. Those tests were all without HSE06."}, "notes": ["Here k is in the reciprocal vectors of the layer's cell.", "The layer's values leave out spin–orbit coupling.", "The free layer keeps the order of spins that it has within the crystal, though the crystal as a whole is antiferromagnetic, and no other was tried.", "The shortest contact between the crystal's layers is H–S.", "The layer was relaxed with about 14 Å of vacuum between its images, keeping its symmetry, and wasn't tested for distortions or unstable vibrations. Its cell is converged to about 0.3% by its stress, with any steps made between relaxations in fixed cells.", "The space group and the ground state are the bulk crystal's, as are the sizes of the errors in the later notes, though their warnings about the method hold for the layer too.", "The remaining notes are on the crystal's structure and ground state.", "Without a U, the gap in r²SCAN+rVV10 of a compound with moments on an open d shell can be several times too narrow.", "r²SCAN+rVV10 can choose the wrong magnetic order, or give one to a crystal that really has none."], "caution": "Some of these results are doubtful; see the notes after them.", "structure": {"free_layer": {"layer_group_in_its_standard_setting": "p-1", "cell": {"a": 5.571, "b": 14.151, "gamma": 92.7}, "columns": ["element", "x", "y", "height_Å", "moment_within_its_sphere_μB"], "atoms": [["Ni", 0.0, 0.0, 0.0, 1.55], ["Ni", 0.0, 0.5, 0.0, -1.55], ["C", 0.2054, 0.17, -2.493, 0.0], ["C", 0.4881, 0.5068, -1.556, 0.0], ["C", 0.4842, 0.983, -1.502, 0.0], ["C", 0.1072, 0.211, -1.247, -0.01], ["C", 0.0963, 0.3094, -1.16, 0.0], ["C", 0.0501, 0.7013, -0.956, 0.0], ["C", 0.0426, 0.7985, -0.881, 0.0], ["C", 0.9574, 0.2015, 0.881, 0.0], ["C", 0.9499, 0.2987, 0.956, 0.0], ["C", 0.9037, 0.6906, 1.16, 0.0], ["C", 0.8928, 0.789, 1.247, -0.01], ["C", 0.5158, 0.017, 1.502, 0.0], ["C", 0.5119, 0.4932, 1.556, 0.0], ["C", 0.7946, 0.83, 2.493, 0.0], ["N", 0.293, 0.5139, -1.142, -0.04], ["N", 0.2894, 0.9841, -1.069, 0.04], ["N", 0.033, 0.1565, -0.209, 0.05], ["N", 0.0186, 0.3531, -0.08, -0.04], ["N", 0.9814, 0.6469, 0.08, -0.04], ["N", 0.967, 0.8435, 0.209, 0.05], ["N", 0.7106, 0.0159, 1.069, 0.04], ["N", 0.707, 0.4861, 1.142, -0.04], ["H", 0.1972, 0.221, -3.305, 0.0], ["H", 0.1077, 0.1049, -2.776, 0.0], ["H", 0.3934, 0.1536, -2.35, 0.0], ["H", 0.1523, 0.3536, -1.996, 0.0], ["H", 0.1122, 0.6661, -1.841, 0.0], ["H", 0.1002, 0.842, -1.718, 0.0], ["H", 0.8998, 0.158, 1.718, 0.0], ["H", 0.8878, 0.3339, 1.841, 0.0], ["H", 0.8477, 0.6464, 1.996, 0.0], ["H", 0.6066, 0.8464, 2.35, 0.0], ["H", 0.8923, 0.8951, 2.776, 0.0], ["H", 0.8028, 0.779, 3.305, 0.0], ["S", 0.7596, 0.4968, -2.127, -0.03], ["S", 0.7555, 0.9843, -2.105, 0.03], ["S", 0.2445, 0.0157, 2.105, 0.03], ["S", 0.2404, 0.5032, 2.127, -0.03]], "relaxed_in": "r²SCAN+rVV10"}, "bulk_crystal": {"cell": {"a": 14.101, "b": 5.58, "c": 13.615, "beta": 101.85}, "sites": [["Ni", "2a", 0, 0, 0], ["Ni", "2b", 0.5, 0, 0], ["C", "4e", 0.0043, 0.0149, 0.6116], ["C", "4e", 0.1876, 0.5418, 0.4318], ["C", "4e", 0.203, 0.195, 0.1876], ["C", "4e", 0.2263, 0.104, 0.0924], ["C", "4e", 0.2841, 0.5446, 0.4256], ["C", "4e", 0.3239, 0.0991, 0.0849], ["C", "4e", 0.473, 0.5129, 0.884], ["N", "4e", 0.0042, 0.7084, 0.9218], ["N", "4e", 0.1577, 0.0299, 0.0146], ["N", "4e", 0.3529, 0.0251, 0.0032], ["N", "4e", 0.4728, 0.7085, 0.915], ["H", "4e", 0.1325, 0.6002, 0.369], ["H", "4e", 0.1402, 0.1073, 0.2061], ["H", "4e", 0.187, 0.113, 0.6811], ["H", "4e", 0.2657, 0.1715, 0.2488], ["H", "4e", 0.3073, 0.6045, 0.3588], ["H", "4e", 0.3794, 0.1554, 0.148], ["S", "4e", 0.0192, 0.7465, 0.6591], ["S", "4e", 0.474, 0.2599, 0.341]], "relaxed_in": "r²SCAN+rVV10", "starting_structure": "a measured one from the Crystallography Open Database"}}, "values": {"exfoliation_energy_meV_per_Å2": 11.2, "exfoliation_energy_meV_per_atom": 22, "layer_band_gap_eV": 1.87, "layer_gap_is_direct": null, "layer_least_direct_gap_within_one_spin_eV": 1.94, "layer_least_direct_gap_at": "k = (0, 0.5)", "layer_band_gap_hse06_eV": 3.08, "layer_ionisation_energy_eV": 5.42, "layer_electron_affinity_eV": 3.55, "layer_magnetic_order": "ferrimagnetic", "layer_net_moment_μB_per_formula_unit": 0.0, "layer_thickness_between_outermost_nuclei_Å": 6.61, "layer_strain_when_freed_percent": {"least": -2.3, "greatest": 2.4}, "layer_spacing_in_the_crystal_Å": 6.66, "shortest_contact_between_layers_Å": 2.75}, "ground_state": {"method": "r²SCAN+rVV10", "program": "dft", "energy_above_hull_meV_per_atom": 245, "magnetic_order": "antiferromagnetic"}, "notes_on_the_results": {"notes": ["The layer's gap comes out indirect, with its valence top at k = (0, 0.5) and its conduction bottom at k = (0.5, −0.5), but by under 0.1 eV, too little for the method to settle.", "In HSE06, by the DFT code, at the same positions and without spin–orbit coupling, the layer's gap is 3.08 eV. The crystal's gap in HSE06 is 3.20 eV."]}, "run_times": {"this_property": ["r²SCAN+rVV10 single point, 10 runs (spin-polarised): from 31 s (40 atoms, 8 k-points, cell with vacuum) to 54 s (80 atoms, 16 k-points) on 16 vCPUs (Intel Xeon), summing to 6.6 min.", "r²SCAN+rVV10 relaxation in a fixed cell, 13 runs (spin-polarised): from 38 s (40 atoms, 8 k-points, cell with vacuum, 6 steps) to 4.6 min (80 atoms, 16 k-points, 7 steps) on 16 vCPUs (Intel Xeon), summing to 19 min.", "r²SCAN+rVV10 single point with band energies, 2 runs (40 atoms, 8 k-points, spin-polarised, cell with vacuum): 69 s (bands at 37 k-points) and 73 s (bands at 32 k-points) on 16 vCPUs (Intel Xeon).", "HSE06 single point with band energies, 2 runs (4 k-points, spin-polarised): 53 s (80 atoms, bands at 3 k-points) and 1.7 min (40 atoms, bands at 4 k-points, cell with vacuum) on 32 vCPUs.", "Together these used 9.0 vCPU-hours."]}}